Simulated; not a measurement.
{"formula": "Zn2SnF6", "space_group": "P-31m", "property": "Bader charges", "method": {"name": "r²SCAN, with Bader's analysis of the density", "program": "our DFT code", "known_error": "In our tests on over 100 crystals, our DFT code's and VASP's mean charges of an element differed by 0.01 e in the median, and by about 0.3 e at most, in perchlorates, where our DFT code's match a calculation with all the electrons."}, "notes": ["A Bader charge is not an oxidation state: in a salt it's usually smaller, and in an alloy it also counts how the atoms share the space.", "Our own script averages the atoms' charges, and gives any maximum of the density on a bond between two like atoms of a non-metal or metalloid to those atoms.", "The values leave out spin–orbit coupling.", "The remaining notes are on the crystal's structure and ground state.", "The gap of a halide in r²SCAN is typically 25 to 35% too narrow, by our tests."], "structure": {"cell": {"a": 5.332, "c": 5.109}, "sites": [["Zn", "2c", "1/3", "2/3", 0], ["Sn", "1b", 0, 0, 0.5], ["F", "6k", 0.3628, 0, 0.2165]], "relaxed_in": "r²SCAN", "starting_structure": "a calculated one from the Alexandria database"}, "values": {"mean_charges_e": {"Zn": 1.51, "Sn": 1.71, "F": -0.79}, "mean_basin_volumes_Å3": {"Zn": 8.6, "Sn": 20.1, "F": 14.7}}, "ground_state": {"method": "r²SCAN", "program": "our DFT code", "energy_above_hull_meV_per_atom": 47, "magnetic_order": "none"}, "run_times": {"this_property": ["Our DFT code, r²SCAN single point with Bader charges (9 atoms, 392 k-points): 11 s on 4 vCPUs (AMD EPYC)."]}}